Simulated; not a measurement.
{"formula": "Ti5TaRh2", "space_group": "I4/mmm", "property": "magnetic ground state among collinear orders", "method": {"name": "r²SCAN", "program": "dft", "known_error": "On metals with no moment on V to Ni or in an f shell in our tests, it told rightly whether a magnet has a net moment or is an antiferromagnet in 4 of 7, gave moments to 7 of 18 that have no magnetic order, and made weak magnets' moments several times too large. Its competing phases and elements may have used any of our builds. Put on one zero, their energies agreed within 0.13 meV per atom in nine of ten, but about one magnetic run in fifty ended in another state."}, "notes": ["The moments are spins alone, and a site's is that within a sphere whose radius is about 0.4 of its atom's shortest bond.", "A label such as Ti1 counts that element's sites, in the structure's order.", "The values with spin–orbit coupling rest on a further run, with no atom moved and the spins started along c. All the others leave it out.", "r²SCAN can give a metal moments that are too large, or that the real one lacks, and can choose the wrong order."], "caution": "Some of these results are doubtful; see the notes after them.", "values": {"magnetic_order": "antiferromagnetic", "kind_of_order_is_decided_in_this_method": true, "net_moment_μB_per_formula_unit": 0.0, "site_moments_μB": {"Ti1": [1.07, -1.07], "Ti2": [0.26, -0.26, 0.0], "Ta": [0.12, -0.12]}, "with_spin_orbit": {"sizes_of_spin_moments_μB": {"Ti": {"from": 0.0, "to": 1.06}}}, "without_it_on_the_same_k_points": {"sizes_of_spin_moments_μB": {"Ti": {"from": 0.0, "to": 1.06}}}, "list_of_orders": [{"order": "the ground state's order (spins opposed in half of the Ti1–Ti1 pairs at 5.47 Å, none at 6.24 Å and all at 6.35 Å)", "energy_meV_per_magnetic_atom": -11.3}, {"order": "parallel spins", "energy_meV_per_magnetic_atom": 0}, {"order": "spins opposed in half of the Ti1–Ti1 pairs at 5.47 Å, all at 6.24 Å and all at 6.35 Å", "energy_meV_per_magnetic_atom": 21}, {"order": "spins opposed in half of the Ti1–Ti1 pairs at 5.47 Å, all at 6.24 Å and half at 6.35 Å", "energy_meV_per_magnetic_atom": 26}, {"order": "spins opposed in all of the Ti1–Ti1 pairs at 5.47 Å, none at 6.24 Å and none at 6.35 Å", "energy_meV_per_magnetic_atom": 39}]}, "structure": {"cell": {"a": 6.37, "c": 6.211}, "sites": [["Ti", "2a", 0, 0, 0], ["Ti", "8f", 0.25, 0.25, 0.25], ["Ta", "2b", 0, 0, 0.5], ["Rh", "4c", 0, 0.5, 0]], "relaxed_in": "r²SCAN", "starting_structure": "a calculated one from the Alexandria database"}, "ground_state": {"method": "r²SCAN", "program": "dft", "energy_above_hull_meV_per_atom": 95}, "notes_on_the_results": {"notes": ["By their coarse meshes of k-points, the list's energies can be several meV off.", "The crystal's relaxation began in space group I4mm with 8 atoms in the primitive cell, and ended within 0.03 Å of the higher symmetry of space group I4/mmm.", "Spins are opposed in half of the Ti1–Ti1 pairs at 5.47 Å and in none at 6.21 Å. The spins form alternating (110) layers, 4.5 Å apart.", "This is the lowest state found from seven collinear starts. The list's distances and energies, per magnetic atom, are from rougher runs with fewer k-points, on the structure relaxed from parallel spins. With the two compared states relaxed and with the full k-points, this state lies 14.7 meV per magnetic atom below parallel spins. The list leaves out further states, from +41 up. The atoms that count as magnetic here are 1/5 of the Ti.", "In its magnetic order, a distortion strains the crystal by up to 0.5%, which is averaged out in the structure that is given."]}}